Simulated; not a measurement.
{"material": "amorphous In₇₉Sn₁₂Al₉ oxide", "family": "amorphous oxide semiconductors", "design": {"base": "In", "second": "Al", "second_percent": 9, "third": "Sn", "third_percent": 12, "fourth": null, "fourth_percent": 0}, "nominal_atomic_percent": {"Al": 3.52, "In": 30.86, "O": 60.94, "Sn": 4.69}, "method": "One cell of this glass, which learned potentials quenched from the melt and DFT then relaxed. One cell's values scatter about the glass's. Springs kept the hot anions from pairing. So fast a quench leaves more disorder than a real glass has, and the composition may really crystallise or unmix. VASP then calculated the cells in r²SCAN+rVV10 at one k-point, without spin. A cell counts as relaxed if no force is over 0.15 eV/Å. A learned potential proposes how the ions follow a strain or a field, and directions in which it slides are pinned. That can leave one cell's modulus a fifth too high. The moduli are Voigt's averages, an upper bound. Neighbours are counted within 1.32 times the cation's usual distance to its three nearest anions, and their means are over the cations. The mean bond length averages each kind of bond's median. The formation energy is from the elements' crystals and molecules, whose runs had their own cutoff and k-meshes, with no correction. The electrons' responses are plain r²SCAN's. ε∞ is from our DFT code, by perturbation theory on a 3×3×3 mesh, with the cells as VASP had relaxed them. The ions' part of κ is VASP's, with Born charges from a finite field at one k-point. The spectrum is VASP's, of independent electrons on a 3×3×3 mesh, with the empty bands raised by HSE06's shift. Tauc's line is fitted where α is 30,000 to 200,000 per cm, and no gap is given where it ends well below the cells' lowest transitions. The index is at 633 nm, from our DFT code's ε∞, with that spectrum's dispersion.", "check_against_measurements": {"summary": "Against measurements on dense films and bulk glasses of oxides and oxynitrides, this method's mean error, and its root-mean-square error in a change, were: density 1% low and 5% (45 cases); Young's modulus 18% low and 21% (29 cases); index 1% high and 3% (34 cases); dielectric constant κ 3% low and 37% (76 cases); Tauc gap 13% low and 23% (31 cases, and 1 with no value). Over amorphous materials of all sorts, they were 1% high and 2% for 50 bond lengths, and 1% high and 13% for 53 coordination numbers. No formation energy or thermal conductivity was compared. Those cases had ε∞ from VASP's finite field at one k-point, so the index and κ with our DFT code's ε∞ haven't been compared with measurements.", "properties": {"density": {"bar": "met", "least_change_taken_as_resolved": "12%"}, "Young's modulus": {"bar": "missed, with an error in a change of 21% (23% among films), against a bar of 11% and 64% for predicting no change", "least_change_taken_as_resolved": "26%"}, "refractive index": {"bar": "missed, with an error in a change of 4.1% among films, against a bar of 3.5% and 19% for predicting no change", "least_change_taken_as_resolved": "7%"}, "dielectric constant κ": {"bar": "missed, with an error in a change of 37% (45% among films), against a bar of 15% and 90% for predicting no change", "least_change_taken_as_resolved": "57%"}, "mean bond length": {"bar": "missed, with an error in a change of 2.7% among films, against a bar of 2% and 22% for predicting no change", "least_change_taken_as_resolved": "4%"}, "mean coordination number": {"bar": "missed, with an error in a change of 13% (15% among films), against a bar of 10% and 69% for predicting no change", "least_change_taken_as_resolved": "17%"}}}, "atoms_in_the_cell": {"Al": 3, "In": 31, "O": 61, "Sn": 5}, "density_g_per_cm3": 6.459, "mean_coordination": 5.487, "mean_bond_length_angstrom": 2.124, "formation_energy_ev_per_atom": -1.884, "static_dielectric_constant": 14.296, "refractive_index": 2.13, "electronic_dielectric_constant": 4.257, "hse06_gap_between_levels_at_gamma_ev": 2.101, "failures": ["It gave no elastic constants. They came out unstable, which this method's noise can cause."], "structure_from_the_learned_potential": {"cubic_cell_side_angstrom": 11.042, "positions_angstrom": {"Al": [[0.241, 2.622, 8.268], [8.834, 2.24, 4.671], [0.164, 10.89, 8.237]], "In": [[9.744, 6.0, 1.816], [0.341, 0.283, 4.65], [6.259, 9.037, 3.208], [0.64, 7.516, 9.847], [2.38, 3.186, 4.514], [5.668, 0.112, 0.449], [9.836, 4.781, 10.158], [8.328, 4.172, 7.174], [4.91, 4.985, 10.227], [8.88, 1.741, 10.01], [4.388, 3.254, 1.769], [7.013, 4.963, 4.17], [3.502, 6.294, 4.239], [6.336, 7.226, 6.076], [3.797, 9.437, 5.264], [3.604, 7.744, 8.316], [0.599, 5.448, 6.921], [7.156, 7.704, 10.998], [1.893, 5.421, 1.45], [1.154, 8.688, 3.045], [5.302, 1.673, 4.522], [2.332, 2.373, 10.319], [6.196, 9.818, 8.514], [9.063, 7.683, 7.883], [9.27, 8.03, 4.589], [4.342, 4.232, 7.013], [8.7, 10.789, 2.081], [2.958, 0.268, 2.163], [3.838, 8.349, 0.711], [2.898, 0.766, 7.336], [7.52, 3.054, 1.692]], "O": [[0.31, 6.001, 0.257], [0.966, 0.404, 6.721], [3.785, 2.279, 5.937], [6.855, 1.13, 9.996], [7.4, 9.123, 1.454], [5.165, 8.539, 7.164], [8.365, 3.579, 9.125], [3.145, 4.576, 3.071], [4.656, 0.386, 8.266], [2.009, 2.415, 8.229], [0.347, 3.353, 9.873], [4.668, 9.895, 2.005], [5.287, 6.777, 0.3], [8.051, 8.859, 6.324], [7.205, 0.336, 7.525], [2.696, 7.715, 10.147], [5.227, 5.445, 5.377], [8.577, 6.201, 0.085], [9.61, 0.405, 0.32], [10.594, 3.726, 7.096], [5.263, 9.441, 10.359], [8.585, 3.902, 5.149], [5.944, 3.352, 3.294], [7.425, 7.077, 4.216], [1.685, 7.047, 7.743], [2.684, 9.486, 7.076], [3.108, 4.192, 0.249], [10.486, 7.456, 3.003], [0.254, 4.472, 2.402], [2.423, 4.826, 5.873], [3.902, 1.387, 0.525], [5.947, 3.73, 0.485], [7.686, 8.52, 9.179], [10.612, 8.848, 10.906], [6.948, 0.986, 1.808], [4.52, 3.204, 8.983], [10.788, 9.183, 7.965], [9.381, 3.148, 0.599], [10.378, 6.223, 8.698], [3.641, 1.892, 3.242], [9.196, 1.943, 2.966], [8.138, 9.859, 3.911], [5.552, 10.57, 4.883], [6.339, 3.248, 6.98], [7.756, 6.156, 7.155], [4.9, 7.922, 4.341], [10.476, 7.03, 6.117], [7.259, 1.512, 4.886], [2.682, 7.204, 2.264], [0.703, 2.19, 3.898], [10.97, 9.323, 4.952], [10.841, 10.496, 2.493], [2.191, 7.8, 4.925], [8.214, 4.827, 2.531], [2.044, 9.682, 1.227], [1.204, 1.501, 1.067], [9.542, 0.848, 5.517], [4.544, 5.865, 8.349], [1.247, 0.059, 9.642], [10.148, 1.241, 8.438], [2.325, 10.44, 4.026]], "Sn": [[0.386, 10.557, 0.379], [5.969, 1.905, 8.394], [0.953, 8.469, 6.448], [10.83, 2.596, 2.017], [7.772, 10.795, 5.703]]}}, "structure_relaxed_by_dft": {"cubic_cell_side_angstrom": 11.023, "positions_angstrom": {"Al": [[0.239, 2.622, 8.248], [8.828, 2.242, 4.66], [0.166, 10.865, 8.215]], "In": [[9.73, 5.997, 1.806], [0.346, 0.279, 4.637], [6.25, 9.026, 3.209], [0.633, 7.48, 9.831], [2.372, 3.182, 4.506], [5.654, 0.088, 0.457], [9.798, 4.759, 10.136], [8.309, 4.166, 7.151], [4.898, 4.985, 10.211], [8.853, 1.705, 9.982], [4.383, 3.245, 1.766], [6.999, 4.965, 4.145], [3.497, 6.278, 4.239], [6.32, 7.214, 6.07], [3.793, 9.423, 5.265], [3.605, 7.744, 8.333], [0.594, 5.436, 6.914], [7.148, 7.697, 10.975], [1.887, 5.416, 1.453], [1.164, 8.67, 3.043], [5.296, 1.68, 4.525], [2.339, 2.385, 10.301], [6.188, 9.821, 8.495], [9.044, 7.678, 7.877], [9.258, 8.018, 4.585], [4.326, 4.231, 7.003], [8.686, 10.78, 2.081], [2.951, 0.272, 2.16], [3.83, 8.327, 0.722], [2.896, 0.765, 7.33], [7.504, 3.044, 1.682]], "O": [[0.3, 5.971, 0.256], [0.968, 0.4, 6.704], [3.775, 2.279, 5.931], [6.829, 1.105, 9.99], [7.368, 9.134, 1.435], [5.153, 8.53, 7.156], [8.32, 3.542, 9.096], [3.139, 4.568, 3.064], [4.674, 0.399, 8.214], [2.009, 2.415, 8.213], [0.348, 3.362, 9.845], [4.655, 9.879, 2.014], [5.288, 6.763, 0.324], [8.028, 8.846, 6.319], [7.231, 0.358, 7.523], [2.69, 7.652, 10.159], [5.214, 5.434, 5.37], [8.56, 6.2, 0.064], [9.588, 0.374, 0.304], [10.564, 3.712, 7.069], [5.211, 9.414, 10.316], [8.57, 3.904, 5.127], [5.932, 3.354, 3.285], [7.413, 7.072, 4.196], [1.69, 7.03, 7.744], [2.681, 9.476, 7.08], [3.1, 4.191, 0.248], [10.476, 7.447, 2.996], [0.251, 4.469, 2.418], [2.418, 4.825, 5.863], [3.894, 1.381, 0.516], [5.939, 3.728, 0.475], [7.684, 8.541, 9.173], [10.599, 8.809, 10.909], [6.927, 0.982, 1.814], [4.507, 3.199, 8.973], [10.76, 9.164, 7.953], [9.368, 3.126, 0.583], [10.346, 6.194, 8.675], [3.633, 1.89, 3.242], [9.18, 1.939, 2.954], [8.133, 9.844, 3.905], [5.549, 10.557, 4.889], [6.322, 3.252, 6.951], [7.739, 6.15, 7.155], [4.89, 7.907, 4.336], [10.46, 7.013, 6.106], [7.254, 1.514, 4.865], [2.679, 7.192, 2.274], [0.7, 2.187, 3.887], [10.953, 9.305, 4.949], [10.83, 10.484, 2.489], [2.193, 7.783, 4.927], [8.204, 4.823, 2.511], [2.05, 9.663, 1.218], [1.204, 1.506, 1.054], [9.534, 0.853, 5.509], [4.541, 5.867, 8.336], [1.249, 0.041, 9.62], [10.142, 1.235, 8.426], [2.324, 10.418, 4.021]], "Sn": [[0.387, 10.526, 0.379], [5.977, 1.924, 8.386], [0.958, 8.449, 6.441], [10.816, 2.597, 2.008], [7.764, 10.786, 5.696]]}}, "run_times": ["r²SCAN response to a field in our DFT code, 4 runs (97 to 100 atoms): 27 to 35 s each on one H100."]}